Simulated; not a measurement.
{"formula": "Ti4GeC2S", "space_group": "P-6m2", "property": "Bader charges", "method": {"name": "r²SCAN, with Bader's analysis of the density", "program": "our DFT code", "known_error": "In our tests on over 100 crystals, our DFT code's and VASP's mean charges of an element differed by 0.01 e in the median, and by about 0.3 e at most, in perchlorates, where our DFT code's match a calculation with all the electrons."}, "notes": ["Sites are numbered by element in the order of the structure's list, and are given only where an element's atoms differ by 0.05 e or more.", "A Bader charge is not an oxidation state: in a salt it's usually smaller, and in an alloy it also counts how the atoms share the space.", "Our own script averages the atoms' charges, and gives any maximum of the density on a bond between two like atoms of a non-metal or metalloid to those atoms.", "Electrons between the atoms, as in an electride, count as an atom's unless the density has a maximum there."], "values": {"mean_charges_e": {"Ti": 1.6, "Ge": -1.02, "C": -2.04, "S": -1.29}, "charges_of_unlike_sites_e": {"Ti1": 1.65, "Ti2": 1.54}, "mean_basin_volumes_Å3": {"Ti": 9.0, "Ge": 22.2, "C": 13.3, "S": 18.4}}, "structure": {"cell": {"a": 3.141, "c": 12.074}, "sites": [["Ti", "2g", 0, 0, 0.3592], ["Ti", "2h", "1/3", "2/3", 0.171], ["Ge", "1a", 0, 0, 0], ["C", "2i", "2/3", "1/3", 0.2636], ["S", "1d", "1/3", "2/3", 0.5]], "relaxed_in": "r²SCAN", "starting_structure": "a calculated one from the Open Quantum Materials Database"}, "ground_state": {"method": "r²SCAN", "program": "our DFT code", "energy_above_hull_meV_per_atom": 8, "magnetic_order": "none"}, "run_times": {"this_property": ["Our DFT code, r²SCAN single point with Bader charges (8 atoms, 1,024 k-points): 23 s on 4 vCPUs (AMD EPYC)."]}}